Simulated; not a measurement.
{"formula": "RhAu2Sn4", "space_group": "C2/m", "property": "electric field gradients and quadrupole couplings", "method": {"name": "r²SCAN", "program": "dft", "known_error": "These runs use's own PAW data, which differ from the ground state's."}, "notes": ["The gradients are for atoms at rest. Vzz is the tensor's principal value of largest size. A coupling is the size of eQVzz/h, for the isotope's tabulated quadrupole moment Q (Stone, IAEA, INDC(NDS)-0833, 2021). A site's number counts its element's sites in the structure's order.", "Spin–orbit coupling is left out, which can move the gradients at and beside Au and Sn. In our tests it moved some heavy elements' by next to nothing, and Bi's in Bi₂Se₃ by over half."], "caution": "Some of these results are doubtful; see the notes after them.", "structure": {"cell": {"a": 13.028, "b": 4.096, "c": 6.825, "beta": 119.93}, "sites": [["Rh", "2a", 0, 0, 0], ["Au", "4i", 0.257, 0, 0.2707], ["Sn", "4i", 0.1015, 0, 0.4513], ["Sn", "4i", 0.3811, 0, 0.0408]], "relaxed_in": "r²SCAN", "starting_structure": "a calculated one from the Alexandria database"}, "values": {"sites": {"Rh": {"Vzz_1e21_V_per_m2": 3.84, "asymmetry": 0.92}, "Au": {"Vzz_1e21_V_per_m2": -19.5, "asymmetry": 0.15, "Vzz_axis": "towards a neighbouring Rh", "isotope": "197Au", "quadrupole_coupling_size_MHz": 258, "highest_NQR_line_MHz": 130}, "Sn1": {"Vzz_1e21_V_per_m2": -13.6, "asymmetry": 0.99}, "Sn2": {"Vzz_1e21_V_per_m2": 20.5, "asymmetry": 0.32}}}, "ground_state": {"method": "r²SCAN", "program": "dft", "energy_above_hull_meV_per_atom": 13, "magnetic_order": "none"}, "notes_on_the_results": {"notes": ["By Löwdin's projections in the DFT code, Au's d orbitals hold 9.58 electrons, and dxy + dx²−y² − (dxz + dyz)/2 − dz² is +0.01, with z along the axis of Vzz. These counts move charge from anions to cations, so they compare only between sites with like neighbours, and to about 0.03 electron. A positive imbalance makes Vzz more positive, but uneven p orbitals, which aren't counted, often outweigh it.", "The gradient at Au is less sure than the known error says. Those of linear gold(I) were 11 to 38% too small, and those of square-planar gold(III) up to 1.9 mm/s off, most of all where the measured one is near zero.", "At Rh, Sn1 and Sn2, a coarser mesh of k-points may change the gradient by up to a quarter, or by 0.04 × 10²¹ V/m² where it is small.", "Where the asymmetry is near 1, Vzz's sign and axis say little."]}, "run_times": {"this_property": ["r²SCAN single point with electric field gradients (7 atoms, 2,560 k-points): 35 s on 16 vCPUs (Intel Xeon).", "r²SCAN single point with electric field gradients on a coarser k-mesh as a check (7 atoms, 1,296 k-points): 2.2 min on 4 vCPUs (Intel Xeon).", "r²SCAN single point (7 atoms, 640 k-points): 15 s on 16 vCPUs (AMD EPYC).", "Together these used 22 vCPU-minutes."]}}